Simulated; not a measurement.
{"formula": "CaEuRh2In4", "space_group": "Amm2", "property": "Mössbauer parameters", "of": {"nucleus": "151Eu"}, "method": {"name": "r²SCAN", "program": "dft", "known_error": "In our tests its isomer shifts missed 26 measured ones by 1.3 mm/s on average, of a range of 14."}, "notes": ["The parameters are for atoms at rest. Velocities are for the γ ray of 21.54 keV. The coupling is eQVzz, for the ground level's tabulated quadrupole moment Q of +903 mb (Stone, IAEA, INDC(NDS)-0833, 2021).", "The isomer shift is against EuF₃, from the density at the nucleus by a straight line that is fitted to the measured shifts of 26 sites. It spreads the shifts of Eu(II) about half as widely again as they are measured. For Eu(III) it has held only in oxides and a fluoride. Beside Cl and Br, r²SCAN left that ion partly divalent, and its shift 4 mm/s too low. We haven't compared this nucleus's calculated couplings with measured ones.", "Spin–orbit coupling is left out, which can move the gradients at and beside Eu and In. In our tests it moved some heavy elements' by next to nothing, and Bi's in Bi₂Se₃ by over half.", "The gradients are those of the magnetic state, whose order, uneven filling of the orbitals or slight distortion can give a site a gradient or an asymmetry that the structure's symmetry forbids.", "In a metal, Eu that is really trivalent or of intermediate valence can come out too nearly divalent, with a shift that is several mm/s too low.", "The remaining notes are on the crystal's structure and ground state.", "r²SCAN puts Eu's filled 4f levels too high, which narrows the gap of a compound of divalent Eu or closes it, and its volume can be 5% too small. It also binds trivalent Eu too weakly, by about 0.6 eV for each Eu atom beyond its usual error, in our test against measurement.", "r²SCAN can choose the wrong magnetic order in a metal."], "caution": "The crystal's structure or ground state is in some doubt; see the notes after the results.", "values": {"sites": {"Eu": {"isomer_shift_mm_per_s": -7.5, "quadrupole_coupling_mm_per_s": 12.12, "Vzz_1e21_V_per_m2": 9.64, "asymmetry": 0.69, "Vzz_axis": "along a"}}}, "structure": {"cell": {"a": 8.013, "b": 4.331, "c": 10.396}, "sites": [["Ca", "2a", 0, 0, 0], ["Eu", "2b", 0.5, 0, 0.1264], ["Rh", "2a", 0, 0, 0.2801], ["Rh", "2b", 0.5, 0, 0.8468], ["In", "4c", 0.1954, 0, 0.7128], ["In", "4c", 0.2993, 0, 0.4138]], "relaxed_in": "r²SCAN", "starting_structure": "a calculated one from the Open Quantum Materials Database"}, "ground_state": {"method": "r²SCAN", "program": "dft", "energy_above_hull_meV_per_atom": 2, "magnetic_order": "antiferromagnetic", "kind_of_order_is_decided_in_this_method": false}, "notes_on_the_results": {"notes": ["No hyperfine field is given, since in our tests at Eu and Gd its contact part was 3 to 8 times the whole measured field.", "The remaining notes are on the crystal's structure and ground state.", "The magnetic order is undecided, since the lowest states are too close to rank with confidence."]}, "run_times": {"this_property": ["r²SCAN single point with electric field gradients, 2 runs (16 atoms, spin-polarised): 1.7 min (288 k-points) and 2.8 min (576 k-points) on 16 vCPUs (Intel Xeon)."]}}